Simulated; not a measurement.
{"formula": "Ti5WIn2", "space_group": "I4/mmm", "property": "electric field gradients and quadrupole couplings", "method": {"name": "r²SCAN", "program": "dft", "known_error": "In our tests on 74 crystals, none a known magnet or with a U, 83 quadrupole couplings lay typically 10% from the measured ones, but small ones can be far off, and in four salts with nearly degenerate d orbitals Fe's Mössbauer splittings were mostly 1.6 to 3 times too large."}, "notes": ["The gradients are for atoms at rest. Vzz is the tensor's principal value of largest size. A coupling is the size of eQVzz/h, for the isotope's tabulated quadrupole moment Q (Stone, IAEA, INDC(NDS)-0833, 2021). A site's number counts its element's sites in the structure's order.", "Spin–orbit coupling is left out, which can move the gradients at and beside W and In. In our tests it moved some heavy elements' by next to nothing, and Bi's in Bi₂Se₃ by over half.", "We haven't compared a gradient at W with measurement, so the known error doesn't cover it.", "The gradients are those of the magnetic state, whose order, uneven filling of the orbitals or slight distortion can give a site a gradient or an asymmetry that the structure's symmetry forbids. Where it makes a site's atoms differ, the largest is given. An NQR line leaves out the hyperfine field of that order, which would split it.", "The remaining notes are on the crystal's structure and ground state.", "r²SCAN can give a metal moments that are too large, or that the real one lacks, and can choose the wrong order."], "caution": "Some of these results are doubtful; see the notes after them.", "values": {"sites": {"Ti1": {"Vzz_1e21_V_per_m2": 4.68, "asymmetry": 0.01, "isotope": "49Ti", "quadrupole_coupling_size_MHz": 28.0, "highest_NQR_line_MHz": 5.99}, "Ti2": {"Vzz_1e21_V_per_m2": -1.83, "asymmetry": 0.71, "isotope": "49Ti", "quadrupole_coupling_size_MHz": 10.9, "highest_NQR_line_MHz": 2.21}, "W": {"Vzz_1e21_V_per_m2": 25.8, "asymmetry": 0.01}, "In": {"Vzz_1e21_V_per_m2": -7.25, "asymmetry": 0.02, "Vzz_axis": "along c (along its bonds to Ti and W)", "isotope": "115In", "quadrupole_coupling_size_MHz": 135, "highest_NQR_line_MHz": 22.6}}}, "structure": {"cell": {"a": 4.693, "c": 12.91}, "sites": [["Ti", "2a", 0, 0, 0], ["Ti", "8g", 0, 0.5, 0.1132], ["W", "2b", 0, 0, 0.5], ["In", "4e", 0, 0, 0.2504]], "relaxed_in": "r²SCAN", "starting_structure": "a calculated one from the Alexandria database"}, "ground_state": {"method": "r²SCAN", "program": "dft", "energy_above_hull_meV_per_atom": 14, "magnetic_order": "antiferromagnetic"}, "notes_on_the_results": {"notes": ["By Löwdin's projections, In's p orbital along the axis of Vzz holds 0.99 electrons, and the two across it 0.85 each on average. These counts move charge from anions to cations, so they compare only between sites with like neighbours, and to about 0.03 electron. In our tests an imbalance of under 0.2 electron followed the gradient poorly.", "At Ti1, Ti2 and W, a coarser mesh of k-points may change the gradient by up to a quarter, or by 0.04 × 10²¹ V/m² where it is small."]}, "run_times": {"this_property": ["r²SCAN single point with electric field gradients, 2 runs (16 atoms, spin-polarised): 51 s (320 k-points) and 55 s (720 k-points) on 16 vCPUs (AMD EPYC).", "r²SCAN single point (16 atoms, 320 k-points, spin-polarised): 45 s on 16 vCPUs (AMD EPYC).", "Together these used 40 vCPU-minutes."]}}